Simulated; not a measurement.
{"formula": "BeS", "space_group": "F-43m", "property": "relaxed structure and ground state", "method": {"name": "r²SCAN", "program": "VASP 6.6.1", "in_general": "The crystal is relaxed with density functional theory in VASP, a plane-wave PAW code, using r²SCAN, a meta-GGA functional, with spin. DFT starts from a learned potential's guess (PET-MAD or PET-OMat) where that lies near the starting structure, and from the starting structure too where the guess goes far. A few collinear magnetic orders are tried wherever a moment survives, and the relaxation keeps the starting symmetry unless such an order lowers it. All this is at 0 K, for perfectly ordered crystals, without zero-point energy, spin–orbit coupling, a Hubbard U or long-range dispersion forces. VASP gives the energies, forces and stresses, and our own optimiser moves the atoms and the cell, with the stress corrected for the finite cutoff."}, "structure": {"cell": {"a": 4.875}, "sites": [["Be", "4a", 0, 0, 0], ["S", "4c", 0.25, 0.25, 0.25]], "relaxed_in": "r²SCAN", "starting_structure": "a measured one from the Crystallography Open Database", "before_relaxation": {"space_group": "F-43m", "cell": {"a": 4.85}, "sites": [["Be", "4a", 0, 0, 0], ["S", "4c", 0.25, 0.25, 0.25]]}}, "values": {"volume_Å3_per_atom": 14.49, "density_g_per_cm3": 2.35, "formation_energy_eV_per_atom": -1.225, "cohesive_energy_eV_per_atom": 4.59, "band_gap_eV": 3.62, "least_direct_gap_eV": 6.23, "magnetic_order": "none"}, "measured": ["Measured at an unlisted temperature: a = 4.850 Å (Wyckoff, Crystal Structures, volume 1, 1963; COD 9008836). That cell is probably in the old kX units, and so may be 0.2% too short. The relaxed volume is 1.6% larger."], "notes_on_the_results": {"notes": ["Relaxed BeS: space group F-43m, 2 atoms in the primitive cell, 14.49 Å³ per atom, 2.35 g/cm³", "Neighbours: Be has 4 S at 2.11 Å [BeS₄ tetrahedron]. S has 4 Be at 2.11 Å. The shortest Be–Be distance is 3.45 Å.", "Formation energy: −1.225 eV per atom, from hcp Be (space group P6_3/mmc) and orthorhombic S₈ (space group Fddd).", "Cohesive energy: 4.59 eV per atom, from free atoms. The elements' own are Be 3.80, S 2.93.", "Magnetism: no moments survive from a start with parallel spins.", "Band gap (r²SCAN): 3.62 eV, indirect, from Γ to X. The least direct gap is 6.23 eV, at a point near k = (0.1, 0.04, 0). Here k is in the reciprocal axes of the conventional cell."]}, "run_times": {"this_calculation": ["VASP, r²SCAN single point, 2 runs (2 atoms): 7 s (9×9×9 k-mesh) and 8 s (6×6×6 k-mesh, spin-polarised, light settings) on 4 vCPUs (AMD EPYC).", "The learned potential PET-OMat, finite-difference Hessian to precondition DFT's relaxation (2 atoms): 7 s on 4 vCPUs (Intel Xeon).", "VASP, r²SCAN relaxation (2 atoms, 6×6×6 k-mesh, 2 steps): 10 s on 4 vCPUs (AMD EPYC).", "VASP, r²SCAN single point with band energies (2 atoms, 7×7×7 k-mesh, bands at 153 k-points): 19 s on 4 vCPUs (AMD EPYC).", "Together these used 3.4 vCPU-minutes."]}}